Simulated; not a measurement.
{"formula": "Am4OBr6", "space_group": "P6_3mc", "property": "effective masses", "method": {"name": "r²SCAN+rVV10 without spin–orbit coupling or phonons, as the bare bands' conductivity masses, averaged over each edge's carriers at 300 K", "program": "The DFT code and BoltzTraP2 26.3.1"}, "notes": ["A carrier's mass is the harmonic mean over directions.", "The distance to the next band is the least at one k-point, among the states within 0.1 eV of the edge.", "A density-of-states mass is that of one band with both spins which would hold as many carriers.", "The moments are held in their order, which a real crystal may have lost at 300 K. Another order, even of nearly the same energy, can halve or double a heavy mass.", "In reality an actinide's 5f bands are much changed by spin–orbit coupling and by correlation, which are left out, so the figures for any edge that is made of them are only a rough guide.", "The remaining notes are on the crystal's structure and ground state.", "Nearly all the compounds of Am from which the hull is built are copies of like elements' compounds, so a missing competing phase is likelier than usual.", "A partly filled 5f shell has several states in r²SCAN, and a calculation can end in one that is up to 0.1 eV per atom above the lowest, with another gap and another ranking of the magnetic orders. In our tests against measurement, r²SCAN bound trivalent americium too weakly, by about 0.8 eV for each Am atom, and tetravalent by 0.4. So it can make americium divalent where it really isn't.", "The ground state's moments on americium are the spins alone, without the orbital moments that spin–orbit coupling brings. In trivalent americium, the usual kind, the orbital moment cancels the spin, so americium may really have no moment.", "r²SCAN puts the filled 5f levels of americium too high and the empty ones too low, so the real gap may be much wider than r²SCAN's, as it was by 1.5 to 2 eV in our tests of three dioxides.", "The ground state's two gaps alone don't show whether spin–orbit coupling has inverted the bands.", "With spin–orbit coupling a gap in r²SCAN+rVV10 is usually too narrow, unless the bands are inverted, so it needn't be nearer the real one than the gap without.", "r²SCAN+rVV10 can choose the wrong magnetic order, or give one to a crystal that really has none."], "caution": "Some of these results are doubtful; see the notes after them.", "values": {"electron_mass_mₑ": 0.28, "electron_masses_by_direction_mₑ": {"in the ab plane": 0.29, "along c": 0.26}, "electron_density_of_states_mass_mₑ": 0.17, "effective_density_of_conduction_states_at_300_K_per_cm3": 1.8e+18, "conduction_bottom_at": "Γ", "distance_to_the_next_conduction_band_of_its_spin_eV": 0.57, "distance_to_the_conduction_bottom_of_the_other_spin_eV": 0.62, "hole_mass_mₑ": 19, "hole_masses_by_direction_mₑ": {"in the ab plane": 26, "along c": 13}, "hole_density_of_states_mass_mₑ": 6.6, "effective_density_of_valence_states_at_300_K_per_cm3": 4.3e+20, "valence_top_at": "K", "distance_to_the_next_valence_band_of_its_spin_eV": 0.0, "distance_to_the_valence_top_of_the_other_spin_eV": "over 3"}, "structure": {"cell": {"a": 9.743, "c": 7.381}, "sites": [["Am", "2b", "1/3", "2/3", 0], ["Am", "6c", 0.2001, 0.7999, 0.4177], ["O", "2b", "1/3", "2/3", 0.3169], ["Br", "6c", 0.1387, 0.8613, 0.028], ["Br", "6c", 0.4676, 0.5324, 0.7114]], "relaxed_in": "r²SCAN+rVV10", "starting_structure": "a guess, made by putting other elements into another crystal's structure, with its cell estimated from like compounds, by learned potentials and a fit to DFT's volumes"}, "ground_state": {"method": "r²SCAN+rVV10", "program": "dft", "energy_above_hull_meV_per_atom": 0, "magnetic_order": "ferromagnetic"}, "notes_on_the_results": {"notes": ["Spin–orbit coupling, which is left out, takes much of r²SCAN+rVV10's gap, so the real masses may be far from these, and even several times lighter.", "Holes, whose edge lies at K: 25.6 mₑ in the ab plane and 12.7 along c, with a harmonic mean of 19.1. Their density-of-states mass, that of one band with both spins which would hold as many carriers as all their valleys do, is 6.62 mₑ. At the edge's own wavevector, the next band of its spin lies 0.10 eV lower. Among the states within 0.1 eV of the edge, that vertical distance falls to zero. The other spin's edge lies about 3.97 eV lower.", "The gap of these bands, 0.69 eV, is well under HSE06's, 1.77, so a light band's mass is probably too light.", "The remaining notes are on the crystal's structure and ground state.", "The gap depends on the magnetic order: on the k-points of the final runs in r²SCAN+rVV10, an order with opposed spins at +5.4 meV per Am has a gap about 0.3 eV wider than the given order's."], "on_the_method": {"known_error": "We have no test on magnets or on bands as narrow as its holes', whose masses depend strongly on the functional, and whose real carriers often hop as small polarons."}}, "run_times": {"this_property": ["r²SCAN+rVV10 single point with band energies, 6 runs (22 atoms, 96 k-points, spin-polarised): from 2.1 min (bands at 13 k-points) to 31 min (bands at 320 k-points) on 16 vCPUs, summing to 68 min.", "BoltzTraP2, band interpolation and Boltzmann transport (22 atoms, 38 bands, 104 irreducible k-points): 19 s on 4 vCPUs (Intel Xeon).", "Together these used 18 vCPU-hours."]}}